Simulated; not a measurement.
{"layers_of": "P(CH3)3", "formula": "PC3H9", "series": "Only the coverage changes.", "face": "Cu(111)", "about": "Part of a network of reactions for the thermal atomic layer deposition of Cu on itself. The slab was cut from the crystal at rev-vdW-DF2's lattice (a = 3.608 Å), and is 6.2 Å thick, with its lowest 50% of atoms held. In rev-vdW-DF2's tests of this slab with Cl, CO and an adatom, a finer k-mesh than the energies' moved an energy of adsorption by up to 0.02 eV (1.4%), a wider cell (where the site was the same) by 0.03 eV (2.2%), and more held layers by 0.04 eV (3.0%), where the percentages are of those energies' mean size.", "method": "Plane-wave PAW DFT in our DFT code. rev-vdW-DF2 made the structures and vibrations, from starts that learned potentials proposed, and r²SCAN+rVV10, optB88-vdW and RPBE are single points on those structures. optB88-vdW is close kin to rev-vdW-DF2, so their agreement shows little. RPBE has no dispersion, so it binds large fragments too weakly, to the slab and to each other. A star marks what is adsorbed. Energies are electronic, with no zero-point energy unless they say so. PET-MAD ran with D3 dispersion. The slab is Cu64, with its lowest 32 atoms held, in a cell of 0.90 nm² by 25 Å, with a dipole correction. Its k-mesh is 2×2 shifted for structures and 4×4 shifted for energies, which are extrapolated from a Gaussian smearing of 0.2 eV. Each energy had a search for lower electronic states. rev-vdW-DF2's also tested for a magnet, and the other methods have spin only where it found one. Each layer is the lowest that was found with every copy whole and touching the slab, and with no atom of the slab over about 1.8 Å from its site. It has to repeat with the cell, so an order that doesn't fit is missed. Copies may not come within bonding distance, of about 1.25 single bonds, except by metal, Si or B atoms, or as bare P. Nothing here tests a layer against breaking up, or against a compound of the film.", "known_errors": ["Against 9 binding energies of H, O and small molecules on Ru, Rh and Ir, derived from measurements, the mean absolute error was 0.33 eV (29% of the mean size) in rev-vdW-DF2, 0.49 (43%) in r²SCAN+rVV10, 0.33 (29%) in optB88-vdW and 0.29 (25%) in RPBE. In rev-vdW-DF2, all of them were too strong. RPBE's error is mostly that of NH₃ and two alkanes, which it binds too weakly or not at all. In rev-vdW-DF2, 7 differences between them of over 0.2 eV (0.61 on average) were 25% off, and 100% had the right sign. So rev-vdW-DF2 missed our pass mark (0.2 eV and 25%, with differences under 50% off and 85% right in sign). Trends between faces are barely tested. No measured case had a halogen, a precursor or a large ligand, or was on Mo or a compound.", "Against the 7 densest layers seen in vacuum on Ru and Rh, the mean absolute error was 0.10 of a layer (17% of the mean size) in rev-vdW-DF2, 0.14 (23%) in r²SCAN+rVV10, 0.10 (17%) in optB88-vdW and 0.08 (14%) in RPBE. Ours end where one more molecule binds by under 30 kT, partly at assumed temperatures, and Cl's and Br's were 56% and 31% too dense in rev-vdW-DF2, though slow sticking may limit the measured ones. Against 2 measured falls of binding with coverage on Ru, the mean absolute error was 0.18 eV (41% of the mean size) in rev-vdW-DF2, 0.15 (34%) in r²SCAN+rVV10, 0.18 (40%) in optB88-vdW and 0.07 (16%) in RPBE. So rev-vdW-DF2 met our pass mark (20% in the layers, and 0.2 eV and 50% in the falls). No measured case was of a large ligand, or on Mo or a compound.", "For 42 random fragments and faces, a search twice as long from another seed differed by 0.010 eV a copy on average over 216 counts (4% of their mean change with coverage), and 0.24 at worst, where no atom of the slab had moved by over 0.8 Å. Where one had, it was 0.037 eV a copy on average over 69 counts (11% of their mean change with coverage), and 0.23 at worst.", "In 54 random cases with no spin in the narrower cells, VASP's r²SCAN+rVV10 gave the changes in a copy's mean energy with coverage within 0.011 eV of this program's on average (2.4% of their mean size), and 0.05 eV at worst."], "search": "At each count the learned potential PET-MAD began 80 to 96 relaxations, of ordered and random arrangements and of changes to the lowest. Another learned potential also ranked the lowest, with short anneals. DFT relaxed up to 5 of each count, and a lower one may exist.", "reaction": "P(CH3)3(g) → P(CH3)3*", "how_to_read": "A further copy's energy is the mean for those added since the row before. Structures have z from the clean slab's highest atom, and leave out H. Distances between copies leave out H.", "clean_face_in_rev-vdW-DF2": {"sides_Å": [[10.2, 0.0], [-5.1, 8.84]], "repeats_of_its_smallest_cell": 16, "work_function_eV": 5.02, "highest_atoms_Å": "Cu -0.03 1.49 -2.06; Cu -1.30 3.70 -2.06; Cu -2.58 5.91 -2.06; Cu -3.85 8.12 -2.06; Cu 2.52 1.49 -2.06; Cu 1.25 3.70 -2.06; Cu -0.03 5.91 -2.06; Cu -1.30 8.12 -2.06; Cu 5.08 1.49 -2.06; Cu 3.80 3.70 -2.06; Cu 2.52 5.91 -2.06; Cu 1.25 8.12 -2.06; Cu 7.63 1.49 -2.06; Cu 6.35 3.70 -2.06; Cu 5.07 5.91 -2.06; Cu 3.80 8.12 -2.06; Cu 1.24 0.75 0.00; Cu -0.03 2.96 0.00; Cu -1.31 5.17 0.00; Cu -2.58 7.38 0.00; Cu 3.80 0.75 0.00; Cu 2.52 2.96 0.00; Cu 1.24 5.17 0.00; Cu -0.03 7.38 0.00; Cu 6.35 0.75 0.00; Cu 5.07 2.96 0.00; Cu 3.80 5.17 0.00; Cu 2.52 7.38 0.00; Cu 8.90 0.75 0.00; Cu 7.62 2.96 0.00; Cu 6.35 5.17 0.00; Cu 5.07 7.38 0.00"}, "layers": [{"copies": 1, "per_nm²": 1.1, "each_further_copy_eV": {"rev-vdW-DF2": -1.46, "r²SCAN+rVV10": -1.77, "optB88-vdW": -1.51, "RPBE": -0.49, "range": "1.28 eV, 98% of their mean size (0.31 eV without RPBE)", "signs": "agree"}, "in_rev-vdW-DF2": {"copies_by_their_bonds": {"P to 1 Cu": 1}, "bonds_to_the_slab_Å": {"P–Cu": "2.26"}, "mean_bader_charge_e": 0.21, "work_function_eV": 3.71, "largest_move_of_a_slab_atom_Å": 0.15, "structure_Å": "C -3.80 7.96 3.22; P -3.87 9.60 2.41; C -2.48 10.49 3.22; C -5.33 10.36 3.22"}}, {"copies": 2, "per_nm²": 2.2, "each_further_copy_eV": {"rev-vdW-DF2": -1.17, "r²SCAN+rVV10": -1.42, "optB88-vdW": -1.26, "RPBE": 0.05, "range": "1.47 eV, 151% of their mean size (0.25 eV without RPBE)", "signs": "differ, but only by RPBE's"}, "mean_of_all_copies_eV": {"rev-vdW-DF2": -1.31, "r²SCAN+rVV10": -1.6, "optB88-vdW": -1.39, "RPBE": -0.22}, "in_rev-vdW-DF2": {"copies_by_their_bonds": {"P to 1 Cu": 2}, "bonds_to_the_slab_Å": {"P–Cu": "2.27 to 2.28"}, "to_the_nearest_other_copy_Å": "3.96", "mean_bader_charge_e": 0.14, "work_function_eV": 3.01, "largest_move_of_a_slab_atom_Å": 0.19, "structure_Å": "C 5.16 4.63 3.37; P 6.34 5.67 2.41; C 7.94 5.37 3.28; C 5.92 7.33 3.09; C 4.70 0.70 3.26; P 6.29 0.35 2.40; C 7.49 1.39 3.34; C 6.68 -1.30 3.12"}}, {"copies": 3, "per_nm²": 3.3, "each_further_copy_eV": {"rev-vdW-DF2": -0.62, "r²SCAN+rVV10": -0.9, "optB88-vdW": -0.74, "RPBE": 1.12, "range": "2.02 eV, 239% of their mean size (0.28 eV without RPBE)", "signs": "differ, but only by RPBE's"}, "mean_of_all_copies_eV": {"rev-vdW-DF2": -1.08, "r²SCAN+rVV10": -1.36, "optB88-vdW": -1.17, "RPBE": 0.23}, "in_rev-vdW-DF2": {"copies_by_their_bonds": {"P to 1 Cu": 3}, "bonds_to_the_slab_Å": {"P–Cu": "2.28 to 2.30"}, "to_the_nearest_other_copy_Å": "3.64 to 3.65", "mean_bader_charge_e": 0.09, "work_function_eV": 2.57, "largest_move_of_a_slab_atom_Å": 0.25, "structure_Å": "C 4.14 7.40 3.72; P 5.38 7.94 2.47; C 6.93 7.29 3.21; C 5.51 9.69 3.01; C 6.83 1.54 3.00; P 5.37 2.47 2.40; C 5.51 3.93 3.52; C 4.04 1.50 3.21; C -0.89 4.50 3.05; P 0.67 5.22 2.41; C 0.57 6.89 3.16; C 1.84 4.38 3.56"}}], "denser_layers": "With 4 copies DFT's relaxations left no such layer: a copy rose out of contact with the slab (7 starts). So the last row is where the search ended, and a real layer may saturate before or after it.", "whether_the_methods_agree_on_further_copies": {"margin_eV": 0.05, "on_each_member's_sign": {"agree": 1, "disagree": 1, "too_close_to_tell": 1}, "on_each_pair's_order": {"agree": 3, "disagree": 0}}, "run_times": ["a search for a fragment's layers with the learned potential PET-MAD (129 atoms): 3,182 s on 16 vCPUs (AMD EPYC).", "anneals by molecular dynamics, and relaxations with a learned potential, and not DFT, 4 runs (77 to 116 atoms): 82 to 130 s each on one shared H100.", "relaxations with a learned potential, and not DFT, 4 runs (77 to 116 atoms): 1 to 5 s each on one shared H100.", "rev-vdW-DF2 relaxation of a slab in our DFT code, 22 runs (64 to 116 atoms): 27 to 1,370 s each on 16 vCPUs (AMD EPYC, Intel Xeon).", "rev-vdW-DF2 single point on a slab in our DFT code, with a search for lower electronic states, 5 runs (64 to 103 atoms): 22 to 1,047 s each on 16 vCPUs (AMD EPYC, Intel Xeon).", "r²SCAN+rVV10 single point on a slab in our DFT code, with a search for lower electronic states, 4 runs (64 to 103 atoms): 210 to 343 s each on 16 vCPUs (AMD EPYC).", "optB88-vdW single point on a slab in our DFT code, with a search for lower electronic states, 4 runs (64 to 103 atoms): 68 to 90 s each on 16 vCPUs (AMD EPYC, Intel Xeon).", "RPBE single point on a slab in our DFT code, with a search for lower electronic states, 4 runs (64 to 103 atoms): 50 to 92 s each on 16 vCPUs (AMD EPYC, Intel Xeon)."]}